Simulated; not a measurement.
{"formula": "SbBO3", "space_group": "P-1", "property": "band gap", "method": {"name": "HSE06, without phonons or spin–orbit coupling, but for the values that name the coupling", "program": "dft", "known_error": "In our tests on 31 oxides and halides of Zn, Cd, Ga, In, Ge, Sn or Sb, HSE06's gap was nearly always narrower than the measured one, by 0.55 eV on average."}, "notes": ["HSE06's band edges were sought on its k-mesh, at points where the ground state's bands lie at or near their edges, and where its own levels pointed to a narrower gap. So a place that symmetry doesn't fix is usually taken from those bands, and is only rough.", "The change that spin–orbit coupling makes to the gap is from HSE06 made self-consistent with it.", "Coordinates of k are in the reciprocal axes of the conventional cell."], "caution": "The crystal's structure or ground state is in some doubt; see the notes after the results.", "values": {"band_gap_eV": 3.96, "gap_type": "indirect", "valence_top_at": "zone-boundary point k = (0.5, 0, 0)", "conduction_bottom_at": "near k = (−0.01, 0.48, 0.43)", "least_direct_gap_eV": 4.23, "least_direct_gap_at": "zone-boundary point k = (0.5, 0, 0)", "band_gap_with_spin_orbit_eV": 3.95, "least_direct_gap_with_spin_orbit_eV": 4.21}, "structure": {"cell": {"a": 4.61, "b": 4.759, "c": 6.175, "alpha": 78.75, "beta": 77.83, "gamma": 85.78}, "sites": [["Sb", "2i", 0.1022, 0.2489, 0.2445], ["B", "2i", 0.4905, 0.2547, 0.788], ["O", "2i", 0.2353, 0.3738, 0.9069], ["O", "2i", 0.2718, 0.5789, 0.3206], ["O", "2i", 0.4984, 0.9716, 0.7763]], "relaxed_in": "r²SCAN+rVV10", "starting_structure": "a calculated one from the Alexandria database"}, "ground_state": {"method": "r²SCAN+rVV10", "program": "dft", "energy_above_hull_meV_per_atom": 54, "band_gap_eV": 3.15, "band_gap_with_spin_orbit_eV": 3.14, "magnetic_order": "none"}, "notes_on_the_results": {"notes": ["The remaining notes are on the crystal's structure and ground state.", "Started from a learned potential's guess instead, DFT relaxes the crystal into another form, with space group P-1 and 13.53 Å³ per atom, which is 4 meV per atom lower.", "Another structure of this formula, one built by analogy with a form of BiBO₃, in space group P2_1/c, lies 20 meV per atom below the crystal."]}, "run_times": {"this_property": ["HSE06 single point with band energies, 2 runs (10 atoms): 11 s (48 k-points, bands at 5 k-points) and 11 s (32 k-points, bands at 2 k-points) on 16 vCPUs.", "HSE06+SOC single point with band energies (10 atoms, 32 k-points, bands at 2 k-points): 40 s on 16 vCPUs (AMD EPYC).", "Together these used 17 vCPU-minutes."]}}